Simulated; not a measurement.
{"formula": "MnSb2S4", "space_group": "C2/m", "property": "lattice thermal conductivity", "of": {"temperature_K": 600}, "method": {"name": "the phonons' Boltzmann equation with three-phonon, four-phonon and isotope scattering but none by spins, and wave-like tunnelling between branches, on forces from r²SCAN+rVV10", "program": "The DFT code, phono3py 4.13 and FourPhonon 1.3, with our own scripts for the force constants", "known_error": "In our tests near 300 K, some in PBEsol, crystals that were too anharmonic for this method or had imaginary modes came out at 0.3 to 4 times the measured value."}, "notes": ["The crystal is taken as perfectly ordered, and any mixing of its elements on one kind of site, as in a solid solution, would usually lower the conductivity, and greatly if their masses differ widely.", "An element's sites are numbered in the order in which the structure lists them.", "Wavevectors q are in the reciprocal axes of the conventional cell.", "The values leave out spin–orbit coupling.", "The remaining notes are on the crystal's structure and ground state.", "A non-collinear magnetic order, of which none was calculated, may be lower.", "Without a U, the gap in r²SCAN+rVV10 of a compound with moments on an open d shell can be several times too narrow.", "r²SCAN+rVV10 can choose the wrong magnetic order, or give one to a crystal that really has none."], "caution": "Some of these results are doubtful; see the notes after them.", "structure": {"cell": {"a": 12.557, "b": 3.802, "c": 15.062, "beta": 113.94}, "sites": [["Mn", "2a", 0, 0, 0], ["Mn", "2c", 0, 0, 0.5], ["Sb", "4i", 0.2312, 0, 0.3736], ["Sb", "4i", 0.3546, 0, 0.1306], ["S", "4i", 0.0069, 0, 0.1674], ["S", "4i", 0.1608, 0, 0.6724], ["S", "4i", 0.3441, 0, 0.9623], ["S", "4i", 0.3876, 0, 0.5412]], "relaxed_in": "r²SCAN+rVV10", "starting_structure": "a calculated one from the Materials Project"}, "values": {"conductivity_W_per_m_K": null}, "ground_state": {"method": "r²SCAN+rVV10", "program": "dft", "energy_above_hull_meV_per_atom": 2, "magnetic_order": "antiferromagnetic"}, "notes_on_the_results": {"notes": ["The conductivity isn't settled, since at 600 K the calculated widths of its phonons are on average 9.9% of their frequencies, and we trust this perturbation theory only up to 8%. The fitted force constants give no imaginary phonon.", "Much of the heat would pass by tunnelling between modes, which this method overestimates in a crystal of weakly bound layers, chains or molecules. The solution itself came to 1.11 W/(m K), as a mean over directions. That and the figures below may be far off, and count as no values. In our tests, crystals that were too anharmonic mostly came out at 0.4 to 0.9 times their measured conductivities, but CuI at 4 times. The force constants were fitted to the forces in 50 randomly displaced supercells, with Born charges found by perturbation theory with PBEsol+U, on the crystal as relaxed in that, with a U of 3.9 eV on Mn.", "By direction, the solution came to 0.92 W/(m K) along a, 1.90 along b and 0.54 along c, and its principal values are 0.50, 0.92 and 1.90. The lowest lies 5° from the normal to a and b. The lowest isn't settled, since much of it is tunnelling between modes, which this method overestimates across weakly bound layers or chains. The middle principal value, 0.92, may be too high, since 33% of it is tunnelling between modes, which this method overestimates across weakly bound chains or molecules.", "The forces are those of the antiferromagnetic state that was calculated, at 0 K. Its spins then have less symmetry than the crystal, so the fit averages the force constants over their domains, and misses the harmonic forces by 0.5%. Heat that the spins carry is left out, and so is their scattering of phonons. That scattering would lower the lattice's part, above all where the spins are disordered. In our test at 300 K, MnF₂, MnO and MnTe, and NiO and Fe₂O₃ with a U, came out at 0.7 to 1.4 times their measured conductivities, but Cr₂O₃ at 3.4 times.", "The heat capacity is 1.73 MJ/(m³ K). In displacements as large as classical thermal motion's, the cubic forces are 27% of the harmonic ones. The strongest bonds set that figure, which says little of a loosely held atom. Over all the modes, most of which carry little heat, the phonons' widths are on average 9.9% of their frequencies. Four-phonon collisions make 13% of the scattering of those that carry the heat.", "Half of the heat is carried by phonons below 37 cm⁻¹, and nine tenths below 126, in a spectrum that reaches 333. Half is carried by free paths of over 7.8 nm, in modes that hold 1.5% of the heat capacity. Half is carried by phonons that are faster than 1.9 km/s, and half by those that live longer than 3.8 ps. These medians follow whichever modes still carry the heat, so more scattering can raise them.", "By frequency, in steps of 20 cm⁻¹ from zero, the shares of the heat are 19, 37, 18, 7, 5, 4, 2, 2, 2 and 2%, with 4% above 200. By branch, counted from the lowest at each wavevector, the first 6 carry 21, 14, 13, 13, 8 and 6%, and the other 36 together 25%.", "These are the 8 modes with the largest shares of the heat on this mesh of 450 wavevectors, each with its number of equivalent wavevectors, its frequency, speed and lifetime, and their joint share: branch 3 at q = (0, 1/15, 0), ×2, 27 cm⁻¹, 4.5 km/s, 10 ps, 2.5%; branch 4 at q = (1/5, 0, 0), ×2, 19 cm⁻¹, 3.2 km/s, 18 ps, 2.2%; branch 4 at q = (1/5, 0, −1/3), ×2, 25 cm⁻¹, 3.1 km/s, 13 ps, 2.0%; branch 3 at q = (0, 0, 1/3), ×2, 15 cm⁻¹, 1.8 km/s, 29 ps, 1.5%; branch 2 at q = (1/5, 1/15, 0), ×4, 17 cm⁻¹, 2.1 km/s, 17 ps, 1.5%; branch 1 at q = (1/5, 1/15, 0), ×4, 13 cm⁻¹, 1.9 km/s, 20 ps, 1.5%; branch 1 at q = (1/5, 0, 0), ×2, 10 cm⁻¹, 1.8 km/s, 39 ps, 1.4%; branch 5 at q = (1/5, 1/15, −1/3), ×4, 37 cm⁻¹, 3.8 km/s, 4.0 ps, 1.4%. The modes nearest Γ also stand for the longer waves that the mesh misses, so their shares, and those of the lowest frequencies, depend on the mesh.", "It would be 11% higher without four-phonon scattering, the same with one isotope of each element, and 2% lower by relaxation times, which treat every collision as resisting the flow. Tunnelling between modes gives 29% of it, or 0.32 W/(m K), which is left out of the shares of the heat above. Our own correction for the longest sound waves, which phono3py's mesh samples poorly, gives 8% of the conductivity. In grains of 100 nm, whose walls scatter every phonon, it is 1.00 W/(m K), or 90% as much. Of the heat in those grains, tunnelling aside, half is carried below 39 cm⁻¹ and nine tenths below 142, and the lowest three branches carry 45%. Tunnelling isn't calculated again for the mean values without four-phonon scattering, with one isotope of each element and in grains, but is held at 0.32 W/(m K).", "By the fitted force constants, the lowest optical mode at Γ is 11 cm⁻¹, moving the atoms mostly along b, with 58% of its kinetic energy on Sb (31% on Sb2 and 27% on Sb1), 29% on S and 13% on Mn; and the lowest mode of the waves that double the cell, at q = (0, 0, 1/2), is 7 cm⁻¹, moving the atoms mostly along b, with 60% of its kinetic energy on Sb (59% on Sb2), 28% on S (14% on S1 and 14% on S3) and 12% on Mn (12% on Mn1). Under 40 cm⁻¹ the fit can be off by tens of cm⁻¹, and can hide a weak instability.", "At 600 K its phonons are strongly damped. Heat then also shifts their frequencies, which is left out, and can change the value by a third or more.", "Its harmonic spectrum, by frozen waves, leaves it unsettled whether any mode is imaginary."]}, "run_times": {"this_property": ["Drawing of randomly displaced supercells: 2 s on 4 vCPUs (Intel Xeon).", "r²SCAN+rVV10 single point, 54 runs (spin-polarised): from 23 s (84 atoms, 2 k-points) to 2.9 min (140 atoms, 2×2×2 k-mesh) on 16 vCPUs (AMD EPYC), summing to 60 min.", "PBEsol+U single point (28 atoms, 18 k-points, spin-polarised): 12 s on 16 vCPUs (AMD EPYC).", "PBEsol+U relaxation, 2 runs (28 atoms, spin-polarised): 28 s (18 k-points, 9 steps) and 34 s (72 k-points, 2 steps) on 16 vCPUs (AMD EPYC).", "PBEsol+U single point with band energies, 4 runs (28 atoms, 72 k-points, spin-polarised): from 39 s (bands at 15 k-points) to 76 s (bands at 98 k-points) on 16 vCPUs, summing to 3.8 min.", "PBEsol+U DFPT permittivity and Born charges with their ground state (28 atoms, 40 k-points, 256-point k-mesh for the field's response in a reduced basis, spin-polarised): 23 min on 32 vCPUs (Intel Xeon).", "phono3py and FourPhonon, phonon Boltzmann transport with three-phonon scattering and randomly sampled four-phonon processes, after a fit of force constants to given forces (14 atoms, 450 three-phonon q-points): 5.6 min on 16 vCPUs (AMD EPYC).", "Together these used 31 vCPU-hours."]}}